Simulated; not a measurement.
{"formula": "Ba8Sb4H2O", "space_group": "I4/mmm", "property": "lattice thermal conductivity", "of": {"temperature_K": 300}, "method": {"name": "harmonic phonons by finite displacements in r²SCAN+rVV10", "program": "Our DFT code for the forces and phonopy 4.13 for the interpolation, with our own scripts for the force constants and sums", "known_error": "In our tests of r²SCAN, 11 of 136 crystals with a measured structure had an imaginary mode, and in 7 crystals whose lowest mode was at 20i to 73i cm⁻¹, VASP's lay within 9 cm⁻¹ of it."}, "notes": ["Wavevectors q are in the reciprocal axes of the conventional cell.", "The values leave out spin–orbit coupling.", "The remaining notes are on the crystal's structure and ground state.", "Without spin–orbit coupling, a narrow gap in r²SCAN+rVV10 of a compound of Sb, Te, Hg or Tl can be too wide as well as too narrow.", "With spin–orbit coupling a gap in r²SCAN+rVV10 is usually too narrow, so it needn't be nearer the real one than the gap without."], "values": {"conductivity_W_per_m_K": null}, "structure": {"cell": {"a": 5.182, "c": 37.761}, "sites": [["Ba", "4c", 0, 0.5, 0], ["Ba", "4d", 0, 0.5, 0.25], ["Ba", "4e", 0, 0, 0.0846], ["Ba", "4e", 0, 0, 0.3407], ["Sb", "4e", 0, 0, 0.1798], ["Sb", "4e", 0, 0, 0.433], ["O", "2a", 0, 0, 0], ["H", "4e", 0, 0, 0.2711]], "relaxed_in": "r²SCAN+rVV10", "starting_structure": "a calculated one from the Materials Project"}, "ground_state": {"method": "r²SCAN+rVV10", "program": "our DFT code", "energy_above_hull_meV_per_atom": 6, "magnetic_order": "none"}, "notes_on_the_results": {"notes": ["No conductivity was calculated, since the Boltzmann equation needs every phonon to be real.", "There are imaginary modes at 4 of the 4 wavevectors that were calculated. The lowest calculated mode is 93i cm⁻¹ at q = (1/2, 0, 1/2). It has 66% of its kinetic energy on O and 28% on Ba, and moves the atoms mostly along c. O moves furthest. So the crystal would distort at 0 K, unless zero-point motion prevents it. Heat can make such a structure stable, which harmonic phonons can't show."]}, "run_times": {"this_property": ["Our DFT code, r²SCAN+rVV10 single point, 48 runs: from 13 s (15 atoms, 200 k-points) to 2.1 min (30 atoms, 100 k-points) on 16 vCPUs (AMD EPYC), summing to 55 min.", "Our DFT code, r²SCAN DFPT permittivity and Born charges with their ground state (15 atoms, 49 k-points, 200-point k-mesh for the density and further k-points of its own for the field's response): 92 s on 16 vCPUs (AMD EPYC).", "phonopy, phonon spectrum and thermal properties from given force constants (15 atoms): 3 s on 4 vCPUs (AMD EPYC).", "phonopy, phonon density of states from given force constants (15 atoms): 2 s on 4 vCPUs (AMD EPYC).", "Together these used 15 vCPU-hours."]}}